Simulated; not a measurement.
{"material": "Fm-3m PaAs(100) on I4/mcm TiSb₂(110)", "family": "joints between two conductors", "design": {"substrate": "TiSb2", "film": "PaAs", "fit": 1}, "method": "One abrupt interface between two stoichiometric slabs in vacuum, at 0 K, with the film strained to the substrate. Indices are on the axes of each space group's standard setting. Each crystal was relaxed beforehand in r²SCAN+rVV10 in VASP. The learned potential PET-MAD ranked its faces and endings, and with D3 chose the arrangement, and but for magnetic metals and some other magnets set the film's thinning and inner displacements and each slab's far face, which DFT holds as they are. r²SCAN+rVV10 in our DFT code (PAW, 480 eV, dipole correction) relaxed up to 6 Å on each side of the interface, and the same atoms of each slab alone, for up to three pairs of endings. The values are those of the pair with the highest work of separation less the cost of its two cuts, which is the potential's less what the bare slabs gain in DFT.", "check_against_measurements": {"summary": "The works were compared with published values for 30 pairs. The 6 pairs of solid elements, whose values rest on estimated surface energies, were 0.27 J/m² off (root mean square), but the 24 of a metal on a carbide, nitride or boride, mostly measured as liquid drops and then raised by 28% (the median by which the solid metals' calculated surface energies exceed their liquids' measured surface tensions), were 1.3 J/m² too high on average, and their differences hardly beat predicting none (1.15 against 1.26 J/m²). The work functions of 41 faces, nearly all of elements, were 0.31 eV off, and 0.11 eV too low on average. Works between other compounds, and the distance, are unchecked. About a fifth of the library was added after this comparison: most of its magnets, ordered alloys and semimetals, every crystal of over 24 atoms, and those with Pr, Nd or a noble gas.", "properties": {"work of separation": {"bar": "missed, with an error in a change of 1.18 J/m², against a bar of 0.45 and 1.44 for predicting no change", "least_change_taken_as_resolved": "1.45 J/m²"}, "contact potential": {"bar": "missed, with an error in a change of 0.41 eV, against a bar of 0.30 and 0.82 for predicting no change", "least_change_taken_as_resolved": "0.45 eV"}}}, "warnings": ["Nothing tests how far the two crystals would react in time, or whether this interface could be grown. Other faces, endings or oxygen contents can give very different values."], "substrate": {"formula": "TiSb2", "space_group": "I4/mcm", "lattice_lengths_A": [6.677, 6.677, 5.785], "face": "(110)", "cells_in_the_ending": 1, "outer_planes_before_relaxing": "Sb, Ti₂ at 0.9 Å, Sb at 1.9 Å", "on_the_relaxed_bare_face": "each element's outermost atom lies at a depth of 0.0 Å for Sb and 1.1 Å for Ti", "bare_work_function_eV": 4.79}, "film": {"formula": "PaAs", "space_group": "Fm-3m", "lattice_lengths_A": [5.767, 5.767, 5.767], "face": "(100)", "cells_in_the_ending": 1, "outer_planes_before_relaxing": "PaAs, PaAs at 2.9 Å", "on_the_relaxed_bare_face": "each element's outermost atom lies at a depth of 0.0 Å for As and 0.4 Å for Pa", "note": "The lattice lengths are the unstrained crystal's, and the bare levels the strained film's.", "bare_work_function_eV": 3.31}, "fit": "5 cells of PaAs(100) on 3 of TiSb₂(110), with [001] along [001], in 81.9 Å² and 94 atoms; the film is strained by +0.3% and −1.8% in the plane and +0.4% along its normal", "values": {"work_of_separation_J_per_m2": 1.42, "shortest_distance_across_A": 2.85, "contact_potential_eV": -1.48}, "standard_errors": {"work_of_separation_J_per_m2": 0.01, "contact_potential_eV": 0.12, "shortest_distance_across_A": 0.1}, "definitions": {"work_of_separation_J_per_m2": "The energy to part the interface into two relaxed slabs, with the film still strained.", "shortest_distance_across_A": "The shortest distance between an atom of the substrate and one of the film.", "contact_potential_eV": "The film's work function less the substrate's, on the bare faces that join.", "standard_errors": "Rough allowances for tied endings, a field in a slab, charge in r²SCAN's bands or a semimetal's gap on the k-mesh. They aren't statistical, and leave out the method's own error."}, "search": ["the learned potential PET-MAD, with D3's dispersion, relaxed 32 placings of 2 pairs of endings, and has a work of separation of 1.51 J/m² for this one", "TiSb₂ ends, before relaxing and in one cell of its face, in Sb, Ti₂ at 0.9 Å, Sb at 1.9 Å", "PaAs ends, before relaxing and in one cell of its face, in PaAs, PaAs at 2.9 Å"], "other_endings": ["in the same DFT with TiSb₂ ending in Sb₂, Sb at 1.4 Å, Ti₂ at 2.4 Å, which ranks 0.02 J/m² behind: contact potential −1.71 eV and work of separation 1.41 J/m², with a bare work function of 5.02 eV for TiSb₂ and Pa–Sb nearest across (its joined cell's furthest atom, of Sb, moved 0.38 Å)", "another pair of endings ties with the first, in this ranking or in the potential's alone, so its values could have come first"], "bonding": "shortest distance across 2.85 Å (As–Ti, the film's atom first); contacts within 1.17 times their covalent radii and 0.7 Å of both atoms' shortest: As–Ti 3.7 per nm² at 2.85–3.00 Å, As–Sb 2.4 per nm² at 2.85–2.87 Å, Pa–Sb 7.3 per nm² at 3.02–3.39 Å, Pa–Ti 6.1 per nm² at 3.24–3.61 Å", "structure": {"cell_A": [[3.022, 4.933, 0.0], [-13.59, 4.933, 0.0], [0.0, 0.0, 38.4]], "symbols": "Sb Sb Sb Ti Ti Sb Sb Sb Sb Ti Ti Sb Sb Sb Sb Ti Ti Sb Sb Sb Sb Ti Ti Sb Sb Sb Sb Ti Ti Sb Sb Sb Sb Ti Ti Sb Sb Sb Sb Ti Ti Sb Sb Sb Sb Ti Ti Sb Sb Sb Sb Ti Ti Sb Pa As Pa As Pa As Pa As Pa As Pa As Pa As Pa As Pa As Pa As Pa As Pa As Pa As Pa As Pa As Pa As Pa As Pa As Pa As Pa As", "substrate_atoms": 54, "positions_from_the_learned_potential_A": [[-5.83, 6.96, 7.37], [-3.24, 5.38, 7.37], [-8.55, 8.64, 8.66], [-8.81, 3.7, 9.75], [-7.3, 6.17, 9.75], [-4.53, 6.17, 10.59], [-9.78, 9.38, 12.07], [-7.33, 7.88, 12.07], [-4.53, 6.17, 13.51], [-7.3, 6.17, 14.43], [-8.81, 3.7, 14.43], [-8.55, 8.64, 15.37], [-5.77, 6.94, 16.79], [-3.28, 5.48, 16.75], [-8.55, 8.64, 18.39], [-8.85, 3.62, 19.3], [-7.33, 6.11, 19.06], [-4.54, 5.98, 19.85], [-11.37, 6.96, 7.37], [-8.78, 5.38, 7.37], [-0.49, 3.71, 8.66], [-11.32, 8.63, 9.75], [0.75, 1.23, 9.75], [-10.06, 6.17, 10.59], [-1.73, 4.45, 12.07], [0.72, 2.95, 12.07], [-10.07, 6.17, 13.51], [0.76, 1.23, 14.43], [-11.32, 8.63, 14.43], [-0.49, 3.7, 15.36], [-11.28, 6.95, 16.79], [-8.85, 5.39, 16.78], [-0.43, 3.8, 18.39], [2.31, 3.78, 19.3], [0.79, 1.3, 19.08], [-10.06, 6.17, 19.88], [-3.31, 2.03, 7.37], [-0.73, 0.45, 7.37], [-6.03, 3.71, 8.66], [-3.27, 3.7, 9.75], [-1.76, 6.17, 9.75], [-2.01, 1.23, 10.59], [-7.26, 4.45, 12.07], [-4.82, 2.95, 12.07], [-2.01, 1.23, 13.51], [-1.76, 6.17, 14.43], [-3.27, 3.7, 14.43], [-6.04, 3.7, 15.36], [-3.26, 1.92, 16.75], [-0.77, 0.46, 16.79], [-6.11, 3.6, 18.39], [-3.27, 3.7, 18.9], [-1.76, 6.16, 19.27], [-2.0, 1.43, 19.85], [-1.75, 6.18, 30.65], [-3.26, 3.71, 31.03], [-3.26, 3.73, 28.02], [-1.75, 6.2, 27.9], [-1.74, 6.19, 25.0], [-3.26, 3.72, 25.06], [-3.24, 3.71, 22.11], [-1.74, 6.17, 22.03], [-9.6, 4.21, 30.65], [-8.09, 6.67, 31.03], [-8.09, 6.69, 28.02], [-9.6, 4.23, 27.9], [-9.6, 4.23, 25.02], [-8.08, 6.69, 25.15], [-8.16, 6.58, 22.29], [-9.62, 3.99, 22.06], [-5.67, 5.2, 30.65], [-7.19, 2.72, 31.03], [-7.18, 2.75, 28.02], [-5.68, 5.21, 27.9], [-5.66, 5.18, 25.11], [-7.2, 2.72, 25.18], [-7.17, 2.68, 22.36], [-5.76, 5.1, 22.27], [-0.84, 2.24, 30.65], [0.67, 4.7, 31.03], [0.67, 4.72, 28.02], [-0.84, 2.26, 27.9], [-0.84, 2.26, 25.1], [0.68, 4.73, 25.18], [0.69, 4.72, 22.36], [-0.73, 2.3, 22.26], [-10.5, 8.15, 30.65], [-12.02, 5.68, 31.03], [-12.02, 5.71, 28.02], [-10.51, 8.17, 27.9], [-10.48, 8.17, 25.02], [-12.02, 5.71, 25.15], [-11.92, 5.74, 22.3], [-10.47, 8.33, 22.06]], "relaxed_positions_A": [[-5.83, 6.96, 7.37], [-3.24, 5.38, 7.37], [-8.55, 8.64, 8.66], [-8.81, 3.7, 9.75], [-7.3, 6.17, 9.75], [-4.53, 6.17, 10.59], [-9.78, 9.38, 12.07], [-7.33, 7.88, 12.07], [-4.53, 6.17, 13.51], [-7.3, 6.17, 14.43], [-8.81, 3.7, 14.43], [-8.56, 8.63, 15.4], [-5.74, 6.96, 16.77], [-3.27, 5.5, 16.73], [-8.55, 8.64, 18.45], [-8.85, 3.62, 19.3], [-7.33, 6.1, 19.04], [-4.52, 5.93, 19.9], [-11.37, 6.96, 7.37], [-8.78, 5.38, 7.37], [-0.49, 3.71, 8.66], [-11.32, 8.63, 9.75], [0.75, 1.23, 9.75], [-10.06, 6.17, 10.59], [-1.73, 4.45, 12.07], [0.72, 2.95, 12.07], [-10.07, 6.17, 13.51], [0.76, 1.23, 14.43], [-11.32, 8.63, 14.43], [-0.5, 3.68, 15.37], [-11.26, 6.97, 16.78], [-8.87, 5.36, 16.78], [-0.43, 3.81, 18.45], [2.31, 3.78, 19.29], [0.79, 1.3, 19.05], [-10.05, 6.17, 19.89], [-3.31, 2.03, 7.37], [-0.73, 0.45, 7.37], [-6.03, 3.71, 8.66], [-3.27, 3.7, 9.75], [-1.76, 6.17, 9.75], [-2.01, 1.23, 10.59], [-7.26, 4.45, 12.07], [-4.82, 2.95, 12.07], [-2.01, 1.23, 13.51], [-1.76, 6.17, 14.43], [-3.27, 3.7, 14.43], [-6.04, 3.72, 15.37], [-3.27, 1.9, 16.73], [-0.8, 0.45, 16.78], [-6.11, 3.59, 18.45], [-3.27, 3.7, 18.86], [-1.76, 6.17, 19.27], [-2.02, 1.48, 19.9], [-1.73, 6.15, 30.72], [-3.25, 3.68, 31.11], [-3.24, 3.71, 28.09], [-1.74, 6.17, 27.98], [-1.73, 6.17, 25.09], [-3.24, 3.71, 25.11], [-3.24, 3.7, 22.11], [-1.74, 6.17, 22.12], [-9.58, 4.18, 30.72], [-8.08, 6.64, 31.11], [-8.07, 6.66, 28.09], [-9.59, 4.2, 27.98], [-9.6, 4.21, 25.1], [-8.06, 6.66, 25.19], [-8.16, 6.62, 22.3], [-9.61, 4.04, 22.15], [-5.66, 5.17, 30.72], [-7.17, 2.69, 31.11], [-7.17, 2.72, 28.09], [-5.66, 5.19, 27.98], [-5.64, 5.19, 25.18], [-7.17, 2.73, 25.21], [-7.16, 2.72, 22.35], [-5.73, 5.14, 22.36], [-0.83, 2.21, 30.72], [0.68, 4.67, 31.11], [0.68, 4.69, 28.09], [-0.83, 2.23, 27.98], [-0.84, 2.22, 25.18], [0.68, 4.68, 25.21], [0.68, 4.7, 22.36], [-0.75, 2.28, 22.35], [-10.49, 8.13, 30.72], [-12.0, 5.65, 31.11], [-12.0, 5.68, 28.09], [-10.49, 8.15, 27.98], [-10.48, 8.14, 25.1], [-12.01, 5.68, 25.2], [-11.92, 5.73, 22.31], [-10.47, 8.3, 22.15]], "largest_force_eV_per_A": 0.046}, "run_times": ["structure search with the learned potential PET-MAD and D3 (94 atoms): 61 s on 16 vCPUs (AMD EPYC).", "r²SCAN+rVV10 relaxation of a slab in our DFT code, 4 runs (40 to 94 atoms): 363 to 4,611 s each on 16 vCPUs (Intel Xeon).", "r²SCAN+rVV10 single point of a slab in our DFT code, 3 runs (40 to 94 atoms): 235 to 1,878 s each on 16 vCPUs (Intel Xeon).", "r²SCAN+rVV10 relaxation of a slab in our DFT code, 2 runs (54 atoms): 48 to 420 s each on 16 vCPUs (AMD EPYC).", "r²SCAN+rVV10 single point of a slab in our DFT code, 2 runs (54 atoms): 22 to 64 s each on 16 vCPUs (AMD EPYC)."]}